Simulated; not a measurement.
{"material": "amorphous SiO₂/largely crystalline HfO₂ with an oxide layer of 50% Nb and 50% P", "family": "dipole layers between amorphous silica and largely crystalline hafnia", "design": {"dopant": "P", "codopant": "Nb", "share": 50}, "added_cations_1e14_per_cm2": {"Nb": 3.63, "P": 3.63}, "method": "Learned potentials made this structure. NEP89 quenched the two films, and PET-MAD relaxed them, and then, with every mass set to 25 u, melted the middle of the stack at 5000 K, held it at 3200 K for 4.5 ps, cooled it to 1400 K in 9 ps and then to 100 K, and relaxed it. r²SCAN at 500 eV (PAW, Γ point, dipole correction) then relaxed it for up to 12 steps, towards 0.12 eV/Å. Atoms tagged 0 stayed where the potentials put them, and those tagged 2 moved as one body. The undoped stacks' and crystalline oxides' values were calculated beforehand in the DFT code, with the same PAW files. A threshold shift is the vacuum step of a blank, which is the same stack with a layer of HfO₂, less this stack's. In trials with P alone, no chain of bonds joined the silica to the hafnia in 3 of 16 cells. The shift of such a cell is that of two separate faces with the oxide between them, and not of a bonded gate stack.", "check_against_measurements": "This method missed its check: for six elements, differences between mean shifts were 0.32 V off, where 0.25 was allowed and predicting no change gives 0.44. That supports a large change's direction, and not its size. The other quantities are unchecked. No measured shift was compared for Nb. No measured shift was compared for P.", "limits": "There is no silicon channel, gate metal or fixed charge, and the layer was put at the interface by hand. The potentials have no explicit long-range electrostatics. PET-MAD's energies favour large dipoles more than r²SCAN's do, so it probably exaggerates differences between layers. The slab's free faces can set its gap. The melt's height is fixed by an assumed volume for each oxide, which the added thickness mostly repeats.", "note": "This is one small glass. Its step scatters from glass to glass by 0.6 to 1.2 V, depending on the layer, so only the mean of many is a prediction. A state's shares are as the DFT code divides it among the atoms, and another division would give other shares.", "zero_of_the_shifts": "The blank only adds HfO₂ to HfO₂, which should shift nothing, yet its vacuum step lies 0.26 ± 0.05 V from that of the stack with no layer, for an unknown cause. So the zero of these shifts is unsure by about that much, and those from the blank were mostly more negative than the measured ones.", "threshold_shift_of_all_cells_V": {"mean": -0.368, "standard_error": 0.099, "cells": 125, "mean_from_the_stack_with_no_layer": -0.098}, "r2SCAN": {"vacuum_step_hafnia_less_silica_eV": -1.249, "slab_gap_eV": 3.487, "highest_filled_state_shares": {"O": 0.93, "Si": 0.0, "Hf": 0.07, "P": 0.0, "Nb": 0.0}, "lowest_empty_state_shares": {"O": 0.32, "Si": 0.0, "Hf": 0.07, "P": 0.0, "Nb": 0.61}, "threshold_shift_V": -0.133, "largest_force_left_eV_per_angstrom": 0.284, "dopants": {"Nb": {"effective_coordination_number": 4.46, "oxygen_bond_angstrom": 1.904, "share_of_its_oxygens_on_Si": 0.24, "share_of_its_oxygens_on_Hf": 0.52}, "P": {"effective_coordination_number": 3.94, "oxygen_bond_angstrom": 1.536, "share_of_its_oxygens_on_Si": 0.0, "share_of_its_oxygens_on_Hf": 0.6}}, "Si_O_Si_bridges": 44, "oxygens_on_one_Si": 7, "O_O_bonds": 0}, "structure_from_the_learned_potentials": {"cell_angstrom": [10.5, 10.5, 30.0], "elements": "O O O O O O O O Si O Si O O O Si O Si O O Si O Si O O Si Si Si O O O Si O O O Si O Si O O O Si O O O O O O O O Si Si Si Si O Si O O O O Si O O Si O Si O Si O O O Si Si Hf O O Hf Hf O O O O Hf O O O O O Hf O Hf O O O O Hf O O Hf O Hf O Hf O O O O O O Hf O O O O Hf Hf Hf O Hf O O Hf O O O Hf O Hf O O O Hf Hf O O Hf O Hf O O O Hf O Hf O O O O O O O O O P O O Nb Nb O P O O Nb O O O P O Nb O O P O", "tags": "0010101011011011001010000001111001010101011010001010001011110011101010112121222212122121111211212112121222112222121121221121221221221121111212111111111111111111111111111111", "positions_angstrom": [[5.346, 7.885, 5.56], [6.791, 5.822, 5.96], [6.522, 8.024, 9.796], [0.037, 2.566, 6.776], [5.811, 3.434, 11.383], [3.437, 4.273, 8.194], [8.23, 3.989, 12.142], [1.665, 0.792, 5.807], [3.752, 8.39, 14.158], [6.216, 0.924, 10.237], [1.586, 2.216, 6.57], [7.258, 5.003, 9.935], [10.136, 0.842, 15.81], [2.336, 8.826, 7.306], [7.708, 0.706, 9.658], [1.823, 3.159, 10.195], [7.77, 0.373, 6.408], [4.191, 5.452, 5.936], [10.497, 2.713, 12.071], [1.474, 7.513, 7.782], [8.355, 9.823, 10.169], [8.383, 5.905, 6.23], [7.542, 0.557, 8.004], [5.347, 9.317, 7.756], [9.937, 8.491, 6.02], [5.214, 8.133, 8.87], [2.143, 9.734, 5.945], [2.226, 4.046, 12.585], [5.218, 7.972, 13.57], [3.78, 8.199, 9.608], [3.444, 0.445, 12.596], [5.153, 6.782, 7.955], [8.458, 3.424, 8.095], [4.739, 1.376, 12.354], [2.932, 2.97, 9.009], [3.562, 9.841, 11.416], [5.375, 6.476, 6.358], [7.46, 8.26, 12.155], [8.534, 5.994, 7.855], [6.481, 8.69, 16.46], [9.028, 3.075, 6.597], [1.366, 9.741, 9.775], [9.933, 5.017, 9.766], [8.937, 9.77, 6.109], [9.214, 7.4, 10.398], [9.098, 7.178, 5.483], [3.725, 9.862, 5.504], [1.899, 6.135, 7.002], [8.537, 1.834, 10.567], [8.52, 4.809, 8.965], [6.58, 7.266, 13.072], [2.922, 4.879, 6.764], [5.168, 9.394, 6.127], [10.449, 7.977, 7.474], [7.916, 8.345, 10.601], [0.84, 8.941, 5.24], [6.32, 5.87, 12.277], [2.169, 1.408, 12.364], [3.467, 10.0, 13.909], [1.568, 2.803, 11.765], [6.382, 10.398, 5.694], [2.355, 1.893, 7.956], [2.739, 9.269, 10.198], [4.145, 2.256, 9.794], [8.912, 2.513, 12.022], [8.192, 1.866, 5.9], [5.243, 2.002, 10.941], [2.261, 3.598, 5.972], [1.27, 6.995, 9.342], [8.988, 4.465, 5.745], [0.042, 6.449, 10.292], [6.899, 4.602, 11.462], [3.898, 2.484, 24.334], [2.907, 9.54, 18.531], [2.609, 4.238, 24.704], [6.625, 9.479, 20.457], [1.233, 4.236, 23.234], [0.111, 9.487, 22.938], [7.89, 5.98, 22.744], [7.885, 9.481, 22.743], [3.885, 0.774, 20.202], [3.895, 9.484, 24.335], [5.147, 2.448, 18.729], [5.364, 5.985, 22.937], [5.049, 7.734, 24.756], [2.655, 6.615, 19.483], [2.637, 9.485, 22.752], [7.763, 5.671, 20.568], [1.816, 3.778, 16.239], [0.089, 4.921, 16.424], [6.15, 5.7, 16.524], [7.855, 7.733, 24.696], [8.464, 9.199, 20.09], [6.443, 0.99, 21.067], [1.232, 7.737, 23.236], [9.16, 6.711, 19.789], [2.604, 0.735, 24.706], [2.828, 9.534, 20.63], [1.134, 8.126, 21.061], [3.901, 5.984, 24.332], [9.386, 1.148, 20.638], [6.484, 4.236, 23.229], [1.34, 0.354, 21.061], [10.295, 7.737, 24.76], [5.051, 4.235, 24.757], [2.607, 7.738, 24.708], [2.491, 2.616, 18.889], [7.734, 3.106, 18.662], [9.143, 9.484, 24.327], [2.64, 5.988, 22.751], [0.113, 2.487, 22.938], [5.359, 9.487, 22.939], [4.03, 4.476, 20.274], [9.145, 2.486, 24.328], [6.24, 3.859, 17.613], [3.627, 0.997, 18.101], [5.047, 0.736, 24.759], [4.816, 2.558, 20.693], [7.854, 0.737, 24.692], [10.294, 0.736, 24.756], [3.088, 7.646, 17.56], [7.514, 6.951, 14.377], [7.856, 4.238, 24.705], [4.844, 7.465, 18.279], [6.476, 0.736, 23.227], [7.887, 2.494, 22.744], [10.235, 10.037, 20.082], [0.116, 5.988, 22.943], [10.298, 4.234, 24.758], [4.539, 8.535, 20.672], [1.23, 0.736, 23.234], [9.145, 5.984, 24.33], [6.442, 3.864, 21.148], [9.126, 4.256, 20.886], [6.479, 7.736, 23.226], [6.585, 7.392, 21.034], [4.77, 6.582, 19.998], [6.322, 5.468, 19.131], [0.457, 5.538, 14.488], [2.639, 2.482, 22.752], [0.517, 6.436, 20.134], [5.361, 2.487, 22.939], [8.159, 2.599, 20.556], [1.358, 4.602, 20.866], [8.444, 1.785, 13.448], [9.605, 3.32, 15.744], [0.87, 9.338, 16.477], [2.017, 0.992, 16.781], [6.413, 10.041, 18.561], [5.005, 0.278, 16.739], [9.103, 8.261, 16.801], [0.67, 5.092, 18.442], [0.629, 0.387, 16.846], [0.884, 6.97, 16.631], [3.59, 8.112, 15.73], [8.439, 1.969, 15.37], [2.331, 4.377, 19.275], [3.254, 5.222, 14.821], [3.209, 4.432, 16.131], [0.042, 0.407, 18.249], [2.671, 7.458, 13.349], [1.788, 5.751, 13.298], [4.337, 3.45, 16.428], [7.021, 2.98, 15.92], [0.74, 6.236, 11.755], [6.376, 10.122, 17.019], [8.768, 5.721, 16.751], [7.437, 6.919, 16.237], [3.217, 5.42, 17.38], [7.53, 0.429, 16.416], [0.052, 8.148, 17.152], [0.39, 8.236, 18.653]]}, "structure_after_r2SCAN": {"cell_angstrom": [10.5, 10.5, 30.0], "elements": "O O O O O O O O Si O Si O O O Si O Si O O Si O Si O O Si Si Si O O O Si O O O Si O Si O O O Si O O O O O O O O Si Si Si Si O Si O O O O Si O O Si O Si O Si O O O Si Si Hf O O Hf Hf O O O O Hf O O O O O Hf O Hf O O O O Hf O O Hf O Hf O Hf O O O O O O Hf O O O O Hf Hf Hf O Hf O O Hf O O O Hf O Hf O O O Hf Hf O O Hf O Hf O O O Hf O Hf O O O O O O O O O P O O Nb Nb O P O O Nb O O O P O Nb O O P O", "tags": "0010101011011011001010000001111001010101011010001010001011110011101010112121222212122121111211212112121222112222121121221121221221221121111212111111111111111111111111111111", "positions_angstrom": [[5.346, 7.885, 5.56], [6.791, 5.822, 5.96], [6.55, 8.079, 9.753], [0.037, 2.566, 6.776], [5.799, 3.548, 11.392], [3.437, 4.273, 8.194], [8.258, 4.084, 12.073], [1.665, 0.792, 5.807], [3.773, 8.443, 13.944], [6.27, 1.05, 10.247], [1.586, 2.216, 6.57], [7.23, 5.031, 9.884], [10.202, 1.07, 15.515], [2.336, 8.826, 7.306], [7.739, 0.787, 9.633], [1.775, 3.185, 10.126], [7.77, 0.373, 6.408], [4.191, 5.452, 5.936], [10.51, 2.816, 12.054], [1.474, 7.513, 7.782], [8.397, 9.911, 10.135], [8.383, 5.905, 6.23], [7.542, 0.557, 8.004], [5.347, 9.317, 7.756], [9.937, 8.491, 6.02], [5.214, 8.133, 8.87], [2.143, 9.734, 5.945], [2.258, 4.142, 12.464], [5.285, 8.098, 13.444], [3.802, 8.163, 9.655], [3.478, 0.566, 12.477], [5.153, 6.782, 7.955], [8.458, 3.424, 8.095], [4.787, 1.498, 12.383], [2.932, 2.97, 9.009], [3.68, 10.127, 11.161], [5.375, 6.476, 6.358], [7.531, 8.384, 12.079], [8.534, 5.994, 7.855], [6.46, 8.882, 16.26], [9.028, 3.075, 6.597], [1.3, 9.518, 9.942], [9.917, 5.019, 9.769], [8.937, 9.77, 6.109], [9.209, 7.445, 10.284], [9.098, 7.178, 5.483], [3.725, 9.862, 5.504], [1.899, 6.135, 7.002], [8.602, 1.939, 10.468], [8.52, 4.809, 8.965], [6.654, 7.393, 12.986], [2.922, 4.879, 6.764], [5.168, 9.394, 6.127], [10.449, 7.977, 7.474], [7.952, 8.427, 10.522], [0.84, 8.941, 5.24], [6.379, 5.989, 12.22], [2.182, 1.499, 12.289], [3.432, 10.025, 13.697], [1.566, 2.884, 11.707], [6.382, 10.398, 5.694], [2.355, 1.893, 7.956], [2.76, 9.247, 10.223], [4.146, 2.31, 9.826], [8.936, 2.61, 11.924], [8.192, 1.866, 5.9], [5.273, 2.101, 10.953], [2.261, 3.598, 5.972], [1.277, 6.934, 9.3], [8.988, 4.465, 5.745], [0.018, 6.478, 10.23], [6.909, 4.691, 11.43], [3.975, 2.771, 23.945], [2.984, 9.749, 18.17], [2.686, 4.524, 24.315], [6.446, 9.806, 20.055], [1.31, 4.522, 22.845], [0.188, 9.773, 22.548], [7.968, 6.266, 22.354], [7.962, 9.768, 22.354], [4.003, 0.931, 19.916], [3.972, 9.771, 23.946], [5.263, 2.638, 18.407], [5.441, 6.272, 22.547], [5.126, 8.021, 24.366], [2.608, 6.728, 19.2], [2.714, 9.771, 22.362], [7.81, 6.059, 20.192], [1.764, 3.942, 16.096], [0.025, 5.094, 16.25], [6.072, 5.852, 16.172], [7.932, 8.02, 24.306], [8.225, 9.661, 19.469], [6.507, 1.291, 20.696], [1.309, 8.024, 22.847], [9.242, 7.204, 19.659], [2.681, 1.021, 24.317], [2.8, 9.782, 20.25], [1.202, 8.295, 20.742], [3.978, 6.271, 23.943], [9.394, 1.413, 20.282], [6.561, 4.522, 22.84], [1.301, 0.557, 20.651], [10.372, 8.024, 24.37], [5.128, 4.521, 24.368], [2.684, 8.024, 24.318], [2.655, 2.756, 18.63], [7.832, 3.35, 18.289], [9.22, 9.771, 23.938], [2.718, 6.275, 22.362], [0.19, 2.773, 22.549], [5.436, 9.773, 22.55], [4.084, 4.67, 19.935], [9.222, 2.772, 23.938], [6.286, 4.061, 17.304], [3.792, 1.165, 17.724], [5.124, 1.022, 24.37], [4.857, 2.764, 20.35], [7.931, 1.024, 24.303], [10.371, 1.022, 24.367], [3.017, 7.818, 17.331], [7.615, 7.116, 14.274], [7.934, 4.524, 24.316], [4.787, 7.645, 18.025], [6.554, 1.023, 22.838], [7.964, 2.78, 22.355], [10.127, 10.249, 19.724], [0.193, 6.274, 22.554], [10.375, 4.52, 24.369], [4.413, 8.639, 20.434], [1.307, 1.022, 22.845], [9.222, 6.27, 23.941], [6.544, 4.159, 20.765], [9.258, 4.67, 20.43], [6.556, 8.023, 22.837], [6.617, 7.733, 20.66], [4.742, 6.763, 19.732], [6.397, 5.769, 18.769], [0.452, 5.684, 14.347], [2.716, 2.769, 22.363], [0.516, 6.527, 19.979], [5.438, 2.773, 22.549], [8.28, 2.96, 20.194], [1.444, 4.699, 20.604], [8.406, 1.831, 13.281], [9.537, 3.521, 15.534], [0.88, 9.525, 16.148], [2.095, 1.161, 16.475], [5.945, 10.405, 18.187], [5.018, 0.525, 16.128], [9.116, 8.44, 16.532], [0.641, 5.25, 18.243], [0.697, 0.584, 16.536], [0.873, 7.144, 16.415], [3.552, 8.163, 15.499], [8.432, 2.119, 15.17], [2.357, 4.522, 18.956], [3.238, 5.325, 14.634], [3.181, 4.527, 15.933], [0.097, 0.63, 17.935], [2.766, 7.515, 13.048], [1.799, 5.843, 13.161], [4.277, 3.5, 16.17], [6.969, 3.117, 15.621], [0.687, 6.3, 11.694], [6.291, 10.35, 16.662], [8.697, 5.885, 16.695], [7.383, 7.077, 16.114], [3.263, 5.516, 17.17], [7.558, 0.6, 16.267], [0.06, 8.364, 16.878], [0.449, 8.52, 18.354]]}, "run_times": ["melt and quench of 2 cells with the learned potential PET-MAD, 64 runs (172 atoms): 2,159 to 6,848 s each on 4 vCPUs (AMD EPYC, Intel Xeon).", "r²SCAN relaxation, 127 runs (172 atoms): 137 to 785 s each on 16 vCPUs (AMD EPYC, Intel Xeon).", "HSE06 single point, 4 runs (172 atoms): 536 to 922 s each on 16 vCPUs (AMD EPYC, Intel Xeon)."]}